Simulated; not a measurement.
{"formula": "HfSnS4", "space_group": "P2/m", "property": "effective masses", "method": {"name": "r²SCAN+rVV10 without spin–orbit coupling or phonons, as the bare bands' conductivity masses, averaged over each edge's carriers at 300 K", "program": "The DFT code and BoltzTraP2 26.3.1"}, "notes": ["The layers lie in the ab plane.", "A carrier's mass is the harmonic mean over directions.", "The distance to the next band is the least at one k-point, among the states within 0.1 eV of the edge.", "Spin–orbit coupling on its heavy atoms can change the masses markedly.", "Coordinates of k are in the reciprocal axes of the conventional cell."], "caution": "Some of these results are doubtful; see the notes after them.", "values": {"electron_mass_mₑ": 0.41, "electron_masses_by_direction_mₑ": {"normal to the bc plane": 0.22, "along b": 0.45, "along c": 1.5}, "electron_mass_within_layers_mₑ": 0.3, "electron_density_of_states_mass_mₑ": 0.52, "effective_density_of_conduction_states_at_300_K_per_cm3": 9.4e+18, "conduction_bottom_at": "zone-boundary point k = (0.5, 0.5, 0)", "distance_to_the_next_conduction_band_eV": 2.15, "hole_mass_mₑ": 0.95, "hole_masses_by_direction_mₑ": {"normal to the ab plane": 0.37, "along b": 3.2, "along a": 7.7}, "hole_mass_within_layers_mₑ": 4.5, "hole_density_of_states_mass_mₑ": 3.1, "effective_density_of_valence_states_at_300_K_per_cm3": 1.4e+20, "valence_top_at": "near k = (0, 0.06, 0)", "distance_to_the_next_valence_band_eV": 0.14}, "structure": {"cell": {"a": 6.377, "b": 3.636, "c": 5.933, "beta": 91.24}, "sites": [["Hf", "1a", 0, 0, 0], ["Sn", "1e", 0.5, 0.5, 0], ["S", "2m", 0.3311, 0, 0.7555], ["S", "2n", 0.1645, 0.5, 0.2454]], "relaxed_in": "r²SCAN+rVV10", "starting_structure": "a calculated one from the Alexandria database"}, "ground_state": {"method": "r²SCAN+rVV10", "program": "dft", "energy_above_hull_meV_per_atom": 60, "magnetic_order": "none"}, "notes_on_the_results": {"notes": ["The gap of these bands, 0.31 eV, is well under HSE06's with spin–orbit coupling, 0.82, so a light band's mass is probably too light.", "The remaining notes are on the crystal's structure and ground state.", "In r²SCAN+rVV10, a gap as narrow as this crystal's is often half the real one, or less."], "on_the_method": {"known_error": "These bands' gap is far from HSE06's, which our tests don't cover, and a light band's mass can then be off by a factor of two or more."}}, "run_times": {"this_property": ["r²SCAN+rVV10 single point with band energies, 2 runs (6 atoms, 168 k-points): 10 s (bands at 1 k-point) and 15 s (bands at 117 k-points) on 4 vCPUs (AMD EPYC).", "r²SCAN+rVV10 single point with band energies, 4 runs (6 atoms, 168 k-points): from 7 s (bands at 320 k-points) to 10 s (bands at 291 k-points) on 16 vCPUs (AMD EPYC), summing to 34 s.", "BoltzTraP2, band interpolation and Boltzmann transport (6 atoms, 4 bands, 625 irreducible k-points): 7 s on 4 vCPUs (AMD EPYC).", "Together these used 11 vCPU-minutes."]}}